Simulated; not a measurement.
{"series": "Bi in conducting carbides, on a metal's site", "what_changes": "the host", "about": "These values are gathered from the members' own records, and the series may have further members that aren't given here. A pair of members is compared in the methods that have both. The methods disagree on it if two put it in opposite orders, each by more than any stated margin, and it's otherwise too close to tell if one is within that margin. Signs are counted likewise. A percentage is null where the mean size is within the margin. Agreement between methods doesn't show that they're right.", "quantities": [{"quantity": "the solution energy from the guest's element, with the replaced atom going to its own pure element, in eV", "methods_and_checks": [{"for": ["TiC (Ti site)", "Ti₂AlC (Al site)", "Ti₂AlC (Ti site)", "Ti₃SiC₂ (Ti site)", "V₂AlC (Al site)", "V₂AlC (V site)", "ZrC (Zr site)", "NbC (Nb site)", "Mo₂C (Mo site)", "hexagonal MoC (Mo site)", "HfC (Hf site)", "TaC (Ta site)", "Ta₂AlC (Al site)", "Ta₂AlC (Ta site)", "Ta₂C (Ta site)", "WC (W site)", "W₂C (W site)"], "about": "Calculated in the DFT code at 0 K, at r²SCAN's structures, which began from a learned potential's search. The other methods are single points. These solution energies haven't been checked against measurements."}, {"for": ["VC (V site)"], "about": "The other methods are single points. These solution energies haven't been checked against measurements."}], "members": [{"member": "TiC (Ti site)", "r²SCAN": 9.74, "PBEsol": 9.54, "RPBE": 9.34, "optB86b-vdW": 9.6}, {"member": "Ti₂AlC (Al site)", "r²SCAN": -0.1, "PBEsol": -0.33, "RPBE": 0.0, "optB86b-vdW": -0.2}, {"member": "Ti₂AlC (Ti site)", "r²SCAN": 5.01, "PBEsol": 4.78, "RPBE": 4.76, "optB86b-vdW": 4.72}, {"member": "Ti₃SiC₂ (Ti site)", "r²SCAN": 6.37, "PBEsol": 6.16, "RPBE": 5.94, "optB86b-vdW": 6.18}, {"member": "VC (V site)"}, {"member": "V₂AlC (Al site)", "note": "Its own record lists a doubt.", "r²SCAN": 2.0, "PBEsol": 1.62, "RPBE": 1.88}, {"member": "V₂AlC (V site)", "r²SCAN": 6.56, "PBEsol": 6.32, "RPBE": 6.23, "optB86b-vdW": 6.22}, {"member": "ZrC (Zr site)", "r²SCAN": 7.99, "PBEsol": 7.7, "RPBE": 7.56, "optB86b-vdW": 7.71}, {"member": "NbC (Nb site)", "note": "Its own record lists a doubt.", "r²SCAN": 7.6, "PBEsol": 7.42, "RPBE": 7.31, "optB86b-vdW": 7.38}, {"member": "Mo₂C (Mo site)", "r²SCAN": 5.42, "PBEsol": 5.27, "RPBE": 5.28, "optB86b-vdW": 5.22}, {"member": "hexagonal MoC (Mo site)", "r²SCAN": 7.82, "PBEsol": 7.55, "RPBE": 7.56, "optB86b-vdW": 7.57}, {"member": "HfC (Hf site)", "r²SCAN": 8.61, "PBEsol": 8.28, "RPBE": 8.07, "optB86b-vdW": 8.28}, {"member": "TaC (Ta site)", "r²SCAN": 8.03, "PBEsol": 7.8, "RPBE": 7.65, "optB86b-vdW": 7.74}, {"member": "Ta₂AlC (Al site)", "note": "Its own record lists a doubt.", "r²SCAN": 2.22, "PBEsol": 1.76, "RPBE": 2.13, "optB86b-vdW": 1.93}, {"member": "Ta₂AlC (Ta site)", "r²SCAN": 5.24, "PBEsol": 5.11, "RPBE": 5.01, "optB86b-vdW": 5.02}, {"member": "Ta₂C (Ta site)", "note": "Its own record lists a doubt.", "r²SCAN": 5.55, "PBEsol": 5.02, "RPBE": 5.29, "optB86b-vdW": 5.13}, {"member": "WC (W site)", "r²SCAN": 8.47, "PBEsol": 8.17, "RPBE": 8.15, "optB86b-vdW": 8.2}, {"member": "W₂C (W site)", "r²SCAN": 5.77, "PBEsol": 5.55, "RPBE": 5.51, "optB86b-vdW": 5.49}]}, {"quantity": "the migration barrier of the guest and a vacancy as a pair, along the easiest direction, in eV", "methods_and_checks": [{"for": ["TiC (Ti site)", "Ti₂AlC (Al site)", "V₂AlC (Al site)", "ZrC (Zr site)", "NbC (Nb site)", "Mo₂C (Mo site)", "hexagonal MoC (Mo site)", "HfC (Hf site)", "TaC (Ta site)", "Ta₂AlC (Al site)", "Ta₂C (Ta site)", "WC (W site)", "W₂C (W site)"], "about": "Calculated in the DFT code at 0 K, at r²SCAN's structures, which began from a learned potential's search. The other methods are single points. In compounds, activation energies were on average 51% off the measured ones, and 9 of 10 were too high. That misses our mark for the values."}, {"for": ["VC (V site)"], "about": "The other methods are single points. In compounds, activation energies were on average 51% off the measured ones, and 9 of 10 were too high. That misses our mark for the values."}], "members": [{"member": "TiC (Ti site)", "note": "Its own record lists a doubt.", "r²SCAN": 5.63, "PBEsol": 6.0, "RPBE": 5.47, "optB86b-vdW": 5.62}, {"member": "Ti₂AlC (Al site)", "r²SCAN": 0.91, "PBEsol": 0.88, "RPBE": 0.83, "optB86b-vdW": 0.82}, {"member": "VC (V site)"}, {"member": "V₂AlC (Al site)", "note": "Its own record lists a doubt.", "r²SCAN": 0.94, "PBEsol": 0.89, "RPBE": 0.84, "optB86b-vdW": 0.84}, {"member": "ZrC (Zr site)", "note": "Its own record lists a doubt.", "r²SCAN": 4.43, "PBEsol": 5.02, "RPBE": 4.3, "optB86b-vdW": 4.65}, {"member": "NbC (Nb site)", "note": "Its own record lists a doubt.", "r²SCAN": 3.58, "PBEsol": 4.0, "RPBE": 3.57, "optB86b-vdW": 3.8}, {"member": "Mo₂C (Mo site)", "note": "Its own record lists a doubt.", "r²SCAN": 4.37, "PBEsol": 4.38, "RPBE": 4.24, "optB86b-vdW": 4.28}, {"member": "hexagonal MoC (Mo site)", "note": "Its own record lists a doubt.", "r²SCAN": 3.63, "PBEsol": 3.89, "RPBE": 3.51, "optB86b-vdW": 3.72}, {"member": "HfC (Hf site)", "note": "Its own record lists a doubt.", "r²SCAN": 5.9, "PBEsol": 6.56, "RPBE": 5.84, "optB86b-vdW": 5.99}, {"member": "TaC (Ta site)", "note": "Its own record lists a doubt.", "r²SCAN": 4.92, "PBEsol": 5.21, "RPBE": 4.77, "optB86b-vdW": 5.01}, {"member": "Ta₂AlC (Al site)", "note": "Its own record lists a doubt.", "r²SCAN": 0.69, "PBEsol": 0.71, "RPBE": 0.68, "optB86b-vdW": 0.68}, {"member": "Ta₂C (Ta site)", "note": "Its own record lists a doubt.", "r²SCAN": 4.79, "PBEsol": 4.12, "RPBE": 4.39, "optB86b-vdW": 4.25}, {"member": "WC (W site)", "r²SCAN": 4.62, "PBEsol": 4.76, "RPBE": 4.55, "optB86b-vdW": 4.64}, {"member": "W₂C (W site)", "note": "Its own record lists a doubt.", "r²SCAN": 4.33, "PBEsol": 4.44, "RPBE": 4.14, "optB86b-vdW": 4.27}]}, {"quantity": "the activation energy at a fixed concentration of vacancies, in eV", "methods_and_checks": [{"for": ["TiC (Ti site)", "Ti₂AlC (Al site)", "V₂AlC (Al site)", "ZrC (Zr site)", "NbC (Nb site)", "Mo₂C (Mo site)", "hexagonal MoC (Mo site)", "HfC (Hf site)", "TaC (Ta site)", "Ta₂AlC (Al site)", "Ta₂C (Ta site)", "WC (W site)", "W₂C (W site)"], "about": "Calculated in the DFT code at 0 K, at r²SCAN's structures, which began from a learned potential's search. The other methods are single points. In compounds, activation energies were on average 51% off the measured ones, and 9 of 10 were too high. That misses our mark for the values."}, {"for": ["VC (V site)"], "about": "The other methods are single points. In compounds, activation energies were on average 51% off the measured ones, and 9 of 10 were too high. That misses our mark for the values."}], "members": [{"member": "TiC (Ti site)", "note": "Its own record lists a doubt.", "r²SCAN": 2.44, "PBEsol": 2.76, "RPBE": 2.38, "optB86b-vdW": 2.3}, {"member": "Ti₂AlC (Al site)", "r²SCAN": 0.59, "PBEsol": 0.63, "RPBE": 0.58, "optB86b-vdW": 0.57}, {"member": "VC (V site)"}, {"member": "V₂AlC (Al site)", "note": "Its own record lists a doubt.", "r²SCAN": 0.24, "PBEsol": 0.26, "RPBE": 0.22, "optB86b-vdW": 0.23}, {"member": "ZrC (Zr site)", "note": "Its own record lists a doubt.", "r²SCAN": 1.44, "RPBE": 1.5}, {"member": "NbC (Nb site)", "note": "Its own record lists a doubt.", "r²SCAN": 3.46, "PBEsol": 3.23, "RPBE": 3.06, "optB86b-vdW": 3.4}, {"member": "Mo₂C (Mo site)", "note": "Its own record lists a doubt.", "PBEsol": 1.6, "RPBE": 1.62, "optB86b-vdW": 1.51}, {"member": "hexagonal MoC (Mo site)", "note": "Its own record lists a doubt.", "r²SCAN": 2.23, "PBEsol": 2.38, "RPBE": 2.1, "optB86b-vdW": 2.26}, {"member": "HfC (Hf site)", "note": "Its own record lists a doubt.", "r²SCAN": 2.99, "RPBE": 2.9, "optB86b-vdW": 2.87}, {"member": "TaC (Ta site)", "note": "Its own record lists a doubt.", "r²SCAN": 4.8, "PBEsol": 5.07, "RPBE": 4.64, "optB86b-vdW": 4.89}, {"member": "Ta₂AlC (Al site)", "note": "Its own record lists a doubt.", "r²SCAN": 0.07, "PBEsol": 0.19, "RPBE": 0.15, "optB86b-vdW": 0.16}, {"member": "Ta₂C (Ta site)", "note": "Its own record lists a doubt.", "r²SCAN": 1.91, "PBEsol": 1.59, "RPBE": 1.75, "optB86b-vdW": 1.6}, {"member": "WC (W site)", "r²SCAN": 3.25, "PBEsol": 3.29, "RPBE": 3.12, "optB86b-vdW": 3.19}, {"member": "W₂C (W site)", "note": "Its own record lists a doubt.", "r²SCAN": 1.86, "PBEsol": 2.09, "RPBE": 1.98, "optB86b-vdW": 1.94}]}, {"quantity": "the binding energy of the lowest pair of the guest and a vacancy, positive where they attract, in eV", "methods_and_checks": [{"for": ["TiC (Ti site)", "Ti₂AlC (Al site)", "V₂AlC (Al site)", "ZrC (Zr site)", "NbC (Nb site)", "Mo₂C (Mo site)", "hexagonal MoC (Mo site)", "HfC (Hf site)", "TaC (Ta site)", "Ta₂AlC (Al site)", "Ta₂C (Ta site)", "WC (W site)", "W₂C (W site)"], "about": "Calculated in the DFT code at 0 K, at r²SCAN's structures, which began from a learned potential's search. The other methods are single points. In compounds, activation energies were on average 51% off the measured ones, and 9 of 10 were too high. That misses our mark for the values."}, {"for": ["VC (V site)"], "about": "The other methods are single points. In compounds, activation energies were on average 51% off the measured ones, and 9 of 10 were too high. That misses our mark for the values."}], "members": [{"member": "TiC (Ti site)", "note": "Its own record lists a doubt.", "r²SCAN": 3.2, "PBEsol": 3.24, "RPBE": 3.09, "optB86b-vdW": 3.32}, {"member": "Ti₂AlC (Al site)", "r²SCAN": 0.32, "PBEsol": 0.24, "RPBE": 0.25, "optB86b-vdW": 0.24}, {"member": "VC (V site)"}, {"member": "V₂AlC (Al site)", "note": "Its own record lists a doubt.", "r²SCAN": 0.7, "PBEsol": 0.63, "RPBE": 0.62, "optB86b-vdW": 0.62}, {"member": "ZrC (Zr site)", "note": "Its own record lists a doubt.", "r²SCAN": 2.98, "RPBE": 2.8, "optB86b-vdW": 3.13}, {"member": "NbC (Nb site)", "note": "Its own record lists a doubt.", "r²SCAN": 0.12, "PBEsol": 0.77, "RPBE": 0.5, "optB86b-vdW": 0.4}, {"member": "Mo₂C (Mo site)", "note": "Its own record lists a doubt.", "r²SCAN": 2.84, "PBEsol": 2.78, "RPBE": 2.63, "optB86b-vdW": 2.77}, {"member": "hexagonal MoC (Mo site)", "note": "Its own record lists a doubt.", "r²SCAN": 1.4, "PBEsol": 1.51, "RPBE": 1.42, "optB86b-vdW": 1.46}, {"member": "HfC (Hf site)", "note": "Its own record lists a doubt.", "r²SCAN": 2.91, "RPBE": 2.94, "optB86b-vdW": 3.11}, {"member": "TaC (Ta site)", "note": "Its own record lists a doubt.", "r²SCAN": 0.12, "PBEsol": 0.14, "RPBE": 0.13, "optB86b-vdW": 0.12}, {"member": "Ta₂AlC (Al site)", "note": "Its own record lists a doubt.", "r²SCAN": 0.62, "PBEsol": 0.53, "RPBE": 0.53, "optB86b-vdW": 0.52}, {"member": "Ta₂C (Ta site)", "note": "Its own record lists a doubt.", "r²SCAN": 2.88, "PBEsol": 2.53, "RPBE": 2.64, "optB86b-vdW": 2.65}, {"member": "WC (W site)", "r²SCAN": 1.37, "PBEsol": 1.46, "RPBE": 1.43, "optB86b-vdW": 1.46}, {"member": "W₂C (W site)", "note": "Its own record lists a doubt.", "r²SCAN": 2.47, "PBEsol": 2.36, "RPBE": 2.16, "optB86b-vdW": 2.33}]}]}